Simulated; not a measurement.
{"formula": "Ba3Ga2As4", "space_group": "C2/m", "property": "electric field gradients and quadrupole couplings", "method": {"name": "r²SCAN+rVV10", "program": "dft", "known_error": "In our tests on 74 crystals, 83 quadrupole couplings of various elements lay typically 10% from the measured ones, and within 25% four times in five, though small ones can be far off."}, "notes": ["The gradients are for atoms at rest. Vzz is the tensor's principal value of largest size. A coupling is the size of eQVzz/h, for the isotope's tabulated quadrupole moment Q (Stone, IAEA, INDC(NDS)-0833, 2021). A site's number counts its element's sites in the structure's order."], "caution": "Some of these results are doubtful; see the notes after them.", "structure": {"cell": {"a": 14.743, "b": 4.333, "c": 9.735, "beta": 122.87}, "sites": [["Ba", "2a", 0, 0, 0], ["Ba", "4i", 0.3725, 0, 0.2729], ["Ga", "4i", 0.3115, 0, 0.6543], ["As", "4i", 0.1143, 0, 0.412], ["As", "4i", 0.3149, 0, 0.9037]], "relaxed_in": "r²SCAN+rVV10", "starting_structure": "a calculated one from the Alexandria database"}, "values": {"sites": {"Ba1": {"Vzz_1e21_V_per_m2": 15.1, "asymmetry": 0.27, "isotope": "137Ba", "quadrupole_coupling_size_MHz": 86.0, "highest_NQR_line_MHz": 43.5}, "Ba2": {"Vzz_1e21_V_per_m2": 3.9, "asymmetry": 0.48, "isotope": "137Ba", "quadrupole_coupling_size_MHz": 22.3, "highest_NQR_line_MHz": 11.6}, "Ga": {"Vzz_1e21_V_per_m2": -5.32, "asymmetry": 0.26, "isotope": "69Ga", "quadrupole_coupling_size_MHz": 22.0, "highest_NQR_line_MHz": 11.1}, "As1": {"Vzz_1e21_V_per_m2": 9.53, "asymmetry": 0.67, "Vzz_axis": "along b", "isotope": "75As", "quadrupole_coupling_size_MHz": 71.6, "highest_NQR_line_MHz": 38.4}, "As2": {"Vzz_1e21_V_per_m2": 19.9, "asymmetry": 0.13, "Vzz_axis": "towards a neighbouring Ga", "isotope": "75As", "quadrupole_coupling_size_MHz": 149, "highest_NQR_line_MHz": 74.9}}}, "ground_state": {"method": "r²SCAN+rVV10", "program": "dft", "energy_above_hull_meV_per_atom": 61, "magnetic_order": "none"}, "notes_on_the_results": {"notes": ["By Löwdin's projections, As1's p orbital along the axis of Vzz holds 1.17 electrons, and the two across it 1.31 each on average; As2's p orbital along the axis of Vzz holds 1.09 electrons, and the two across it 1.38 each on average. These counts move charge from anions to cations, so they compare only between sites with like neighbours, and to about 0.03 electron. In our tests such counts followed large changes of a gradient, but not always those of about 10%.", "At Ba1, Ba2 and Ga, a coarser mesh of k-points may change the gradient by up to a quarter, or by 0.04 × 10²¹ V/m² where it is small.", "The remaining notes are on the crystal's structure and ground state.", "Another structure of this formula, one built by analogy with a form of Sr₃Ga₂As₄, in space group C2/c, lies 49 meV per atom below the crystal.", "The ground state's bands, in r²SCAN+rVV10, touch or overlap only slightly, and that functional can close a real gap."]}, "run_times": {"this_property": ["r²SCAN+rVV10 single point with electric field gradients, 2 runs (9 atoms): 23 s (756 k-points) and 34 s (1,600 k-points) on 16 vCPUs (AMD EPYC).", "r²SCAN+rVV10 single point (9 atoms, 375 k-points): 19 s on 16 vCPUs (AMD EPYC).", "Together these used 20 vCPU-minutes."]}}